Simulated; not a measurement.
{"formula": "BiAlIrO6", "space_group": "P-31c", "property": "effective masses", "method": {"name": "r²SCAN without spin–orbit coupling or phonons, as the bare bands' conductivity masses, averaged over each edge's carriers at 300 K", "program": "The DFT code and BoltzTraP2 26.3.1", "known_error": "Our tests don't cover masses that fail their checks, or that are from a gap under 0.1 eV."}, "notes": ["The remaining notes are on the crystal's structure and ground state.", "The magnetic orders were compared without spin–orbit coupling, which is strong on Ir, and can change which is lowest.", "r²SCAN can choose the wrong magnetic order, or give one to a crystal that really has none."], "caution": "Some of these results are doubtful; see the notes after them.", "values": {"electron_mass_mₑ": null, "hole_mass_mₑ": null}, "structure": {"cell": {"a": 5.059, "c": 9.834}, "sites": [["Bi", "2b", 0, 0, 0], ["Al", "2c", "1/3", "2/3", 0.25], ["Ir", "2d", "2/3", "1/3", 0.25], ["O", "12i", 0.0043, 0.3724, 0.1434]], "relaxed_in": "r²SCAN", "starting_structure": "a calculated one from the Alexandria database"}, "ground_state": {"method": "r²SCAN", "program": "dft", "energy_above_hull_meV_per_atom": 24, "magnetic_order": "antiferromagnetic"}, "notes_on_the_results": {"notes": ["Carrier masses, by BoltzTraP2 on the DFT code's bands in r²SCAN without spin–orbit coupling, whose gap is 0.10 eV. They are averaged over the carriers in all of a band edge's valleys at 300 K, with one relaxation time, and over magnetic domains. The figures in these notes are only a guide, and aren't given as values.", "Electrons: 1.21 mₑ in the ab plane and 1.34 along c, with a harmonic mean of 1.25. Their density-of-states mass, with all bands and valleys, is 1.61 mₑ. At the edge's own wavevector, the next band of its spin lies 0.30 eV higher. Among the states within 0.1 eV of the edge, that vertical distance falls to about 0.03 eV.", "Holes: 1.30 mₑ in the ab plane and 1.29 along c, with a harmonic mean of 1.30. Their density-of-states mass, with all bands and valleys, is 2.39 mₑ. At the edge's own wavevector, the next band of its spin lies 0.44 eV lower. Among the states within 0.1 eV of the edge, that vertical distance falls to about 0.19 eV.", "The magnetic cell is twice as large as the crystal's primitive cell. That folds the bands, so the next band can be the same one, brought from another wavevector.", "With a gap under 0.1 eV the masses are unsure, since a slight error in the levels could close it, or change a light mass greatly.", "The remaining notes are on the crystal's structure and ground state.", "Without a U, the gap in r²SCAN of a compound with moments on an open d shell can be several times too narrow."]}, "run_times": {"this_property": ["r²SCAN single point with band energies, 6 runs (36 atoms, 90 k-points, spin-polarised): from 34 s (bands at 40 k-points) to 3.8 min (bands at 320 k-points) on 16 vCPUs, summing to 11 min.", "BoltzTraP2, band interpolation and Boltzmann transport (36 atoms, 16 bands, 597 irreducible k-points): 28 s on 4 vCPUs (Intel Xeon).", "Together these used 2.9 vCPU-hours."]}}